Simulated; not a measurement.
{"formula": "La5GaTe8", "space_group": "I-4", "property": "Seebeck coefficient against doping and temperature", "of": {"carriers": "electrons"}, "method": {"name": "Boltzmann equation at a constant relaxation time, on HSE06's bands with spin–orbit coupling, as our own script fitted them to its levels and r²SCAN's", "program": "The DFT code and BoltzTraP2 26.3.1", "known_error": "In our only tests with gaps over 1 eV in r²SCAN, on three oxides and TiCoSb, whose gaps reach 2.2 eV, it fell short of all 14 measured coefficients, typically by a third."}, "notes": ["BoltzTraP2 interpolated the bands from 171 k-points that symmetry leaves distinct, and misses further points near the edges by about 2 meV.", "Each mass is that of one parabolic band with as many electrons and the same conductivity or Seebeck coefficient.", "The values without an axis are for grains of all orientations side by side.", "While one sign of carrier conducts, the coefficient depends on how the relaxation time changes with energy, and not on its length. The second set of values has scattering in proportion to the density of states, which in doped crystals missed measurements by more, nearly always falling short, and sometimes had the wrong sign.", "Doping only moves the Fermi level in the static crystal's bands, which is crude at 10²¹ per cm³. Phonon drag and polarons are left out, and whether the crystal can be so doped or so heated isn't calculated.", "The remaining notes are on the crystal's structure and ground state.", "Without spin–orbit coupling, a narrow gap in r²SCAN+rVV10 of a compound of Sb, Te, Hg or Tl can be too wide as well as too narrow."], "values": {"net_doping_per_cm3": [1e+18, 1e+19, 1e+20, 1e+21], "seebeck_coefficient_microvolt_per_K": {"300 K": [-399, -211, -85, -59], "600 K": [-531, -338, -181, -106], "900 K": [-636, -442, -264, -141]}, "seebeck_coefficient_with_scattering_by_density_of_states_microvolt_per_K": {"300 K": [-335, -149, -8, -12], "600 K": [-431, -236, -65, -15], "900 K": [-505, -308, -125, -28]}, "seebeck_coefficient_by_axis_microvolt_per_K": {"a": {"300 K": [-398, -209, -81, -60], "600 K": [-525, -332, -176, -105], "900 K": [-629, -435, -258, -138]}, "c": {"300 K": [-403, -216, -95, -57], "600 K": [-544, -351, -195, -109], "900 K": [-652, -456, -277, -146]}}, "conductivity_over_relaxation_time_1e18_per_ohm_m_s": {"300 K": [0.053, 0.51, 3.8, 22], "600 K": [0.039, 0.38, 3.2, 22], "900 K": [0.03, 0.29, 2.7, 20]}, "conductivity_over_relaxation_time_by_axis_1e18_per_ohm_m_s": {"a": {"300 K": [0.058, 0.56, 4.0, 22], "600 K": [0.042, 0.41, 3.3, 22], "900 K": [0.031, 0.3, 2.8, 20]}, "c": {"300 K": [0.043, 0.42, 3.4, 23], "600 K": [0.034, 0.34, 3.0, 22], "900 K": [0.028, 0.28, 2.6, 21]}}, "undoped_seebeck_coefficient_microvolt_per_K": {"900 K": -112}, "undoped_seebeck_coefficient_with_scattering_by_density_of_states_microvolt_per_K": {"900 K": -549}, "undoped_seebeck_coefficient_by_axis_microvolt_per_K": {"a": {"900 K": 54}, "c": {"900 K": -812}}, "undoped_conductivity_over_relaxation_time_1e18_per_ohm_m_s": {"900 K": 0.0014}, "undoped_conductivity_over_relaxation_time_by_axis_1e18_per_ohm_m_s": {"a": {"900 K": 0.0017}, "c": {"900 K": 0.00078}}, "undoped_carriers_of_each_sign_per_cm3": {"900 K": 2.6e+16}, "fermi_level_above_the_conduction_band_bottom_eV": {"300 K": [-0.05, 0.01, 0.13, 0.32], "600 K": [-0.18, -0.06, 0.09, 0.3], "900 K": [-0.35, -0.17, 0.02, 0.27]}, "conductivity_mass_in_electron_masses": {"300 K": [0.53, 0.55, 0.74, 1.3], "600 K": [0.72, 0.73, 0.87, 1.3], "900 K": [0.95, 0.96, 1.0, 1.4]}, "seebeck_mass_in_electron_masses": {"300 K": [0.48, 0.49, 0.64, 2.0], "600 K": [0.67, 0.69, 0.88, 1.9], "900 K": [1.0, 1.0, 1.2, 1.9]}, "highest_power_factor_over_relaxation_time_1e10_W_per_m_K2_s": {"300 K": 7.8, "600 K": 24, "900 K": 40}, "doping_at_that_power_factor_per_cm3": {"300 K": 1e+21, "600 K": 1e+21, "900 K": 1e+21}, "seebeck_coefficient_at_that_power_factor_microvolt_per_K": {"300 K": -59, "600 K": -106, "900 K": -141}, "with_a_coefficient_of_at_least_100_microvolt_per_K": {"highest_power_factor_over_relaxation_time_1e10_W_per_m_K2_s": {"300 K": 2.6}, "doping_at_that_power_factor_per_cm3": {"300 K": 6e+19}, "seebeck_coefficient_at_that_power_factor_microvolt_per_K": {"300 K": -101}}, "gap_of_these_bands_eV": 1.38}, "structure": {"cell": {"a": 9.654, "c": 9.678}, "sites": [["La", "2a", 0, 0, 0], ["La", "8g", 0.128, 0.2475, 0.6217], ["Ga", "2c", 0, 0.5, 0.25], ["Te", "8g", 0.0749, 0.1751, 0.2967], ["Te", "8g", 0.0757, 0.3232, 0.9432]], "relaxed_in": "r²SCAN+rVV10", "starting_structure": "a guess, made by putting other elements into another crystal's structure, and relaxing or resizing it with learned potentials"}, "ground_state": {"method": "r²SCAN+rVV10", "program": "dft", "energy_above_hull_meV_per_atom": 31, "magnetic_order": "none"}, "notes_on_the_results": {"notes": ["The bands are r²SCAN's, corrected by a fit to HSE06's own levels at 34 k-points. Near the edges the fit misses a point that is left out of it by about 7 meV, on average.", "The bands have a gap of 1.38 eV, against a gap of 1.15 eV in r²SCAN with spin–orbit coupling. HSE06 places f bands only roughly, so these results would be unreliable if the narrow f bands of La lay near a band edge, which this calculation doesn't tell.", "Within 0.3 eV of their bottom, the conduction bands have minima at Γ (one valley) and at Γ (one valley, 0.13 eV higher).", "The undoped values hang on the gap, and the coefficient above all on the assumption that electrons and holes have the same relaxation time. At 900 K they hold only for a perfect crystal, since a real one's defects can outnumber so few carriers. At 300 and 600 K the gap is too wide for the sums to give them.", "The highest power factor is sought among the dopings of 10¹⁷ to 10²¹ per cm³ that give the coefficient the carriers' own sign, and leave the Fermi level within 0.5 eV of the gap. At 300, 600 and 900 K it is still rising at one of those limits. At 300 K its coefficient is under 100 μV/K in size, so the carriers' own conduction of heat would leave a poor thermoelectric."]}, "run_times": {"this_property": ["r²SCAN single point, 2 runs (14 atoms): 18 s (3×3×3 k-mesh) and 30 s (96 k-points) on 4 vCPUs (AMD EPYC).", "r²SCAN single point with band energies (14 atoms, 3×3×3 k-mesh, bands at 35 k-points): 16 s on 16 vCPUs (AMD EPYC).", "r²SCAN single point with band energies (14 atoms, 3×3×3 k-mesh, bands at 21 k-points): 50 s on 4 vCPUs (AMD EPYC).", "r²SCAN+SOC single point with band energies, 6 runs (14 atoms, 3×3×3 k-mesh): from 33 s (bands at 4 k-points) to 3.6 min (bands at 50 k-points) on 16 vCPUs, summing to 10 min.", "Gaussian-process model of a hybrid's correction to the bands, 3 runs: 1 to 3 s each on 4 vCPUs (AMD EPYC), summing to 6 s.", "HSE06+SOC single point with band energies, 3 runs (14 atoms, 2×2×2 k-mesh, light settings): from 5.9 min (bands at 9 k-points) to 7.1 min (bands at 12 k-points) on 32 vCPUs (Intel Xeon), summing to 19 min.", "BoltzTraP2, band interpolation and Boltzmann transport (14 atoms, 26 bands, 171 irreducible k-points): 6 s on 4 vCPUs (AMD EPYC).", "BoltzTraP2, band interpolation and search for valleys (14 atoms, 26 bands, 171 irreducible k-points): 3 s on 4 vCPUs (AMD EPYC).", "Together these used 13 vCPU-hours."]}}